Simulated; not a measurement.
{"formula": "Sn", "space_group": "I4_1/amd", "property": "surface energy and work function", "of": {"face": "(1 1 0)", "termination": "Sn, with Sn at 2.08 Å beneath it as cut"}, "method": {"name": "r²SCAN on a slab", "program": "dft", "known_error": "In our r²SCAN tests, work functions were 0.2 eV too low on average and up to 0.7 (37 faces of 16 crystals), and five elements' mean surface energies within 21% of measurement; compounds' are untested."}, "notes": ["The surface stress is rough: in our test on one face of a metal, it went from 0.8 to 1.9 N/m with the mesh and the thickness.", "The cut breaks 15.1 Sn–Sn (3.05 Å) bonds per nm², for the two new faces together.", "The slab is bare and stoichiometric. A learned potential (PET-OMat) chose its cut and starting positions, from which r²SCAN relaxed it. A reconstruction may have been missed, and no other thickness was tried.", "The values leave out spin–orbit coupling.", "The remaining notes are on the crystal's structure and ground state.", "A real form can lie above another if it is made at high pressure or temperature. DFT can also misrank two forms, as r²SCAN puts rutile above anatase, and hcp Co above bcc.", "r²SCAN puts grey tin, the reference for Sn, about 0.1 eV per atom too far below white tin, the metal (against the real difference in Mehl et al., arXiv:2010.07168). So a metal's formation energy can be about 0.1 eV too high for each Sn atom, as our fit to measured intermetallics also finds, with a wide scatter. That changes its energy above the hull only where elemental Sn is a competing phase."], "caution": "The crystal's structure or ground state is in some doubt; see the notes after the results.", "structure": {"origin_choice": 2, "cell": {"a": 5.881, "c": 3.19}, "sites": [["Sn", "4a", 0, 0.75, 0.125]], "relaxed_in": "r²SCAN", "starting_structure": "a measured one from the Crystallography Open Database", "slab": {"atoms": 8, "thickness_A": 16.6, "surface_cell": {"a": 3.19, "b": 4.45, "gamma": 69.0}}}, "values": {"surface_energy_J_per_m2": 0.59, "work_function_eV": 4.42, "tensile_surface_stress_averaged_over_directions_N_per_m": 1.2, "outer_atoms_move_out_from_slab_middle_A": {"Sn": -0.01}}, "measured": ["The measured work function is 4.31 eV, at room temperature, by photoemission, on a polycrystalline film (Nazarzahdemoafi et al., arXiv:1510.08391, 2015).", "A measured value depends on the face, and on how clean and flat the surface was.", "Measured on Sn (I41/amd): mean surface energy 0.68 J/m² (polycrystal).", "Measured on Sn (I41/amd): mean surface energy 0.685 J/m² (in Sn vapour, wire stretching).", "Measured on Sn (β, I41/amd): work function 4.39 eV (photoelectric threshold).", "Measured on Sn (I41/amd): work function 4.3 eV (clean surface).", "Measured on Sn (white tin, I41/amd): work function 4.4 eV."], "ground_state": {"method": "r²SCAN", "program": "dft", "energy_above_hull_meV_per_atom": 126, "magnetic_order": "none"}, "notes_on_the_results": {"notes": ["Another cut of this face gives 0.58 J/m².", "The remaining notes are on the crystal's structure and ground state.", "Another structure of this formula, a measured one (COD 9008568) in space group Fd-3m, lies 126 meV per atom below the crystal."]}, "run_times": {"this_property": ["The learned potential PET-OMat, first guess at the structure, which DFT may not use (2 atoms): 9 s on 4 vCPUs (AMD EPYC).", "The learned potential PET-OMat, screening and relaxations of candidate slabs, 3 runs (at most 112 atoms): from 33 s (1 face) to 3.4 min (12 faces) on 16 vCPUs (AMD EPYC), summing to 4.5 min.", "r²SCAN relaxation in a fixed cell, 5 runs (cell with vacuum): from 40 s (10 atoms, 84 k-points, 4 steps) to 20 min (20 atoms, 48 k-points, 24 steps) on 16 vCPUs (Intel Xeon), summing to 25 min.", "r²SCAN single point, 4 runs (cell with vacuum): from 17 s (8 atoms, 221 k-points) to 46 s (20 atoms, 85 k-points) on 16 vCPUs, summing to 1.7 min.", "r²SCAN single point, 6 runs: from 23 s (4 atoms, 1,904 k-points) to 54 s (10 atoms, 170 k-points, cell with vacuum) on 4 vCPUs, summing to 4.5 min.", "Together these used 8.5 vCPU-hours.", "These runs were for 5 cuts of its faces together."]}}